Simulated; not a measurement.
{"formula": "CuGePSe", "space_group": "R3m", "property": "surface energy and work function", "of": {"face": "(0 1 -1 2)", "terminations": ["CuGe, with PSe at 0.75 Å beneath it as cut", "PSe, with CuGe at 0.75 Å beneath it as cut"]}, "method": {"name": "r²SCAN on a slab", "program": "dft", "known_error": "In our r²SCAN tests, work functions were 0.2 eV too low on average and up to 0.7 (37 faces of 16 crystals), and five elements' mean surface energies within 21% of measurement; compounds' are untested."}, "notes": ["The surface stress is rough: in our test on one face of a metal, it went from 0.8 to 1.9 N/m with the mesh and the thickness.", "The cut breaks 3.9 Cu–Se (2.37 Å) and 3.9 Ge–P (2.42 Å) bonds per nm², for the two new faces together.", "The slab's two sides differ, so its energy and stress are their means, and any pair of numbers is in the order of the terminations.", "The slab is bare and stoichiometric. A learned potential (PET-OMat) chose its cut and starting positions, from which r²SCAN relaxed it, with its middle held. A reconstruction may have been missed, and no other thickness was tried.", "The remaining notes are on the crystal's structure and ground state.", "r²SCAN puts Cu's and Ag's filled d levels too high, so such a compound's gap is typically 0.6 to 1.1 eV too narrow, and can close."], "values": {"mean_surface_energy_J_per_m2": 0.51, "work_function_eV": [5.2, 5.95], "mean_tensile_surface_stress_averaged_over_directions_N_per_m": 1.4, "outer_atoms_move_out_from_slab_middle_A": [{"Ge": 0.28, "Cu": -0.62}, {"P": -0.06, "Se": 0.12}]}, "structure": {"cell": {"a": 3.845, "c": 19.057}, "sites": [["Cu", "3a", 0, 0, 0], ["Ge", "3a", 0, 0, 0.4991], ["P", "3a", 0, 0, 0.1153], ["Se", "3a", 0, 0, 0.6228]], "relaxed_in": "r²SCAN", "starting_structure": "a calculated one from the Materials Project", "slab": {"atoms": 20, "thickness_A": 15.7, "surface_cell": {"a": 3.85, "b": 6.73, "gamma": 90.0}}}, "ground_state": {"method": "r²SCAN", "program": "dft", "energy_above_hull_meV_per_atom": 24, "magnetic_order": "none"}, "run_times": {"this_property": ["The learned potential PET-OMat, first guess at the structure, which DFT may not use (4 atoms): 9 s on 4 vCPUs (AMD EPYC).", "The learned potential PET-OMat, screening and relaxations of candidate slabs, 3 runs (at most 112 atoms): from 22 s (1 face) to 2.5 min (12 faces) on 16 vCPUs (AMD EPYC), summing to 3.6 min.", "r²SCAN relaxation in a fixed cell, 2 runs (cell with vacuum): 33 s (8 atoms, 100 k-points, 5 steps) and 1.8 min (20 atoms, 60 k-points, 6 steps) on 4 vCPUs.", "r²SCAN relaxation in a fixed cell, 2 runs (40 atoms, 30 k-points, cell with vacuum, 6 steps): 1.7 to 2.2 min each on 16 vCPUs (AMD EPYC).", "r²SCAN single point, 4 runs: from 40 s (8 atoms, 1,440 k-points) to 2.5 min (40 atoms, 72 k-points, cell with vacuum) on 16 vCPUs, summing to 6.0 min.", "r²SCAN single point, 3 runs: from 21 s (8 atoms, 225 k-points, cell with vacuum) to 81 s (4 atoms, 2,475 k-points) on 4 vCPUs, summing to 2.9 min.", "Together these used 4.0 vCPU-hours.", "These runs were for 4 cuts of its faces together."]}}